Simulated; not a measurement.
{"formula": "SrGa4O7", "space_group": "C2/c", "property": "core-level binding energy in X-ray photoemission", "of": {"line": "Ga 2p3/2"}, "method": {"name": "HSE06 without the valence electrons' spin–orbit coupling, with a core electron taken out of one atom in a supercell of 48 atoms, and the valence electrons relaxed (ΔSCF)", "program": "dft", "known_error": "In our tests without moments, this calculation in HSE06 put 15 measured lines of elements past Ti too low by 0.4 to 2.8 eV, so only differences between one element's crystals should be set against measurements."}, "notes": ["The hole leaves the supercell charged. The DFT code adds 0.75 eV for its periodic images, with the electrons' permittivity of 3.1 to 3.2 that it gives in r²SCAN.", "Counted from the valence band's top, an energy tells as much of that top as of the atom's charge, and a spectrum that is counted from the Fermi level would lie higher.", "The sites of Ga are numbered as the structure lists them, and a value without a site is the mean over its atoms.", "The energies are the calculation's own, with no measured line to set their scale. In the supercell, the DFT code's search for a lower state of the electrons was off. Satellites, vibrations and surfaces are left out.", "The remaining notes are on the crystal's structure and ground state.", "The gap in r²SCAN is typically 20 to 30% too narrow, by our tests."], "values": {"binding_energy_from_the_valence_band_top_eV": 1111.98, "binding_energy_from_the_valence_band_top_by_site_eV": {"Ga1": 1112.07, "Ga2": 1111.89}, "counted_from": "the valence band's top"}, "structure": {"cell": {"a": 13.488, "b": 9.214, "c": 5.712, "beta": 105.81}, "sites": [["Sr", "4e", 0, 0.1869, 0.25], ["Ga", "8f", 0.1195, 0.4396, 0.7595], ["Ga", "8f", 0.1684, 0.0881, 0.7971], ["O", "4e", 0, 0.4651, 0.25], ["O", "8f", 0.1163, 0.0456, 0.053], ["O", "8f", 0.1205, 0.2576, 0.6466], ["O", "8f", 0.1887, 0.4375, 0.0946]], "relaxed_in": "r²SCAN", "starting_structure": "a measured one from the Crystallography Open Database"}, "ground_state": {"method": "r²SCAN", "program": "dft", "energy_above_hull_meV_per_atom": 4, "magnetic_order": "none"}, "notes_on_the_results": {"notes": ["The same calculation in plain r²SCAN gives a mean of 1118.20 eV. Part of that difference is the core's own, and alike in all of the element's crystals."]}, "run_times": {"this_property": ["HSE06 single point (24 atoms, 18 k-points): 66 s on 16 vCPUs (AMD EPYC).", "r²SCAN DFPT permittivity and Born charges with their ground state (24 atoms, 32 k-points, 192-point k-mesh for the field's response in a reduced basis): 3.2 min on 16 vCPUs (AMD EPYC).", "pydefect, image-charge correction: 1 s on 4 vCPUs (AMD EPYC).", "HSE06 ΔSCF core-level binding energy from a ground state and a spin-polarised core-hole run, 2 runs (48 atoms, 9 k-points): 35 to 36 min each on 16 vCPUs (AMD EPYC).", "r²SCAN single point (24 atoms, 18 k-points): 15 s on 4 vCPUs (Intel Xeon).", "r²SCAN ΔSCF core-level binding energy from a ground state and a spin-polarised core-hole run, 2 runs (48 atoms, 9 k-points): 91 to 94 s each on 16 vCPUs (AMD EPYC).", "Together these used 21 vCPU-hours."]}}